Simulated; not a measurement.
{"formula": "La4Rh3Ge", "space_group": "Pmm2", "property": "plasma frequency and Fermi velocity", "method": {"name": "r²SCAN", "program": "The DFT code and BoltzTraP2 26.3.1", "known_error": "In our tests on 28 metals, its plasma frequencies missed the measured ones by 13% in the median and were mostly too high, most of all in the magnets Fe and FeSn, at 1.7 and 2.6 times the measured."}, "notes": ["BoltzTraP2 interpolated the bands from 476 irreducible k-points. The sums over the Fermi surface are at 300 K, without spin–orbit coupling. The plasma frequency is Drude's, unscreened. All electrons are taken to have one mean free path λ, which isn't calculated. Correlations that make electrons heavier are left out."], "values": {"plasma_frequency_eV": 2.77, "rms_fermi_velocity_1e5_m_per_s": 3.66, "resistivity_times_mean_free_path_1e-16_ohm_m2": 24.7, "lowest_plasma_frequency_eV": 2.28, "highest_plasma_frequency_eV": 2.98, "resistivity_times_mean_free_path_along_best_axis_1e-16_ohm_m2": 21.4, "resistivity_times_mean_free_path_along_worst_axis_1e-16_ohm_m2": 31.5}, "structure": {"cell": {"a": 4.289, "b": 4.426, "c": 10.335}, "sites": [["La", "1a", 0, 0, 0], ["La", "1b", 0, 0.5, 0.2978], ["La", "1c", 0.5, 0, 0.4963], ["La", "1d", 0.5, 0.5, 0.7766], ["Rh", "1a", 0, 0, 0.7419], ["Rh", "1b", 0, 0.5, 0.5548], ["Rh", "1c", 0.5, 0, 0.2238], ["Ge", "1d", 0.5, 0.5, 0.0843]], "relaxed_in": "r²SCAN", "starting_structure": "a calculated one from the Alexandria database"}, "ground_state": {"method": "r²SCAN", "program": "dft", "energy_above_hull_meV_per_atom": 64, "magnetic_order": "none"}, "notes_on_the_results": {"notes": ["The plasma frequency is 2.98 eV along b, 2.98 along a and 2.28 along c, with a root mean square of 2.77. On their own k-mesh, these sums have 0.54 states per eV and atom at the Fermi level.", "The resistivity times λ is 21.4 × 10⁻¹⁶ Ω m² along b, 23.4 along a and 31.5 along c, with a harmonic mean of 24.7."]}, "run_times": {"this_property": ["r²SCAN single point with band energies (8 atoms, 240 k-points, bands at 82 k-points): 40 s on 4 vCPUs (AMD EPYC).", "r²SCAN single point with band energies, 4 runs (8 atoms, 240 k-points): from 16 s (bands at 195 k-points) to 26 s (bands at 320 k-points) on 16 vCPUs (AMD EPYC), summing to 89 s.", "BoltzTraP2, band interpolation and Boltzmann transport, 3 runs (8 atoms, 6 bands): from 2 s (195 irreducible k-points) to 4 s (476 irreducible k-points) on 4 vCPUs (AMD EPYC), summing to 9 s.", "Together these used 27 vCPU-minutes."]}}